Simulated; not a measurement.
{"material": "amorphous Mg₇₀Zn₃₀", "nominal_atomic_percent": {"Mg": 70.0, "Zn": 30.0}, "how_its_cells_were_made": "The learned potential PET-MAD-S 1.6 cooled 6 melts of about 100 atoms (starting temperature 1100 to 1200 K) at 13 to 14 K/ps, with its pressure corrected to DFT's, to 45% of their starting temperature, and then to 300 K in a few ps. VASP, in r²SCAN at one k-point, without spin, then relaxed each glass's atoms and volume at 0 K. So fast a quench leaves more disorder than a real glass has, and the composition may really crystallise or unmix.", "cell": "Number 1 of 6. One cell's values scatter about the glass's.", "atoms_in_the_cell": {"Mg": 70, "Zn": 30}, "structure": {"method": "A learned potential's quench, relaxed in r²SCAN by VASP.", "cubic_cell_side_angstrom": 12.571, "positions_angstrom": {"Mg": [[7.03, 12.17, 5.15], [4.56, 7.44, 6.34], [8.46, 3.9, 8.39], [7.67, 7.9, 6.67], [4.86, 1.18, 10.34], [6.77, 3.69, 10.96], [11.46, 0.8, 10.83], [1.63, 10.23, 1.88], [1.76, 6.94, 3.51], [11.32, 6.59, 3.62], [12.56, 7.72, 1.17], [7.39, 0.82, 2.28], [5.22, 7.08, 11.51], [3.5, 11.01, 4.61], [8.36, 5.73, 2.95], [8.47, 10.48, 2.57], [3.76, 11.67, 12.27], [2.91, 3.77, 3.04], [11.75, 2.96, 0.3], [6.24, 9.11, 4.36], [3.76, 4.11, 11.02], [8.52, 3.35, 0.74], [11.39, 11.6, 8.49], [5.35, 11.22, 2.21], [10.86, 8.56, 6.85], [4.34, 0.62, 6.94], [0.93, 9.32, 5.31], [0.82, 3.78, 10.07], [6.87, 7.99, 1.57], [3.08, 5.25, 8.27], [11.29, 9.73, 3.26], [6.18, 11.05, 10.22], [10.47, 3.37, 3.13], [10.14, 0.19, 3.68], [8.15, 6.13, 12.11], [5.66, 10.28, 7.27], [1.43, 12.2, 6.77], [10.37, 4.54, 10.7], [12.4, 0.07, 1.12], [2.76, 8.84, 11.97], [0.72, 10.95, 11.25], [6.15, 5.95, 8.89], [9.13, 7.02, 9.19], [4.81, 1.16, 3.88], [2.75, 6.0, 0.77], [4.04, 8.49, 2.12], [5.36, 3.19, 8.28], [6.83, 5.0, 5.98], [1.85, 1.24, 11.38], [11.88, 1.55, 5.72], [4.22, 3.55, 5.6], [12.29, 6.52, 8.97], [0.59, 12.11, 3.88], [9.02, 2.56, 5.7], [5.75, 5.0, 1.04], [0.85, 9.42, 8.67], [2.57, 0.7, 1.98], [8.19, 9.05, 11.43], [8.6, 10.25, 8.37], [3.87, 8.38, 9.16], [10.69, 10.17, 0.09], [3.06, 11.57, 9.3], [7.48, 0.7, 8.39], [11.46, 3.98, 7.57], [4.92, 6.07, 3.71], [6.63, 3.4, 3.46], [4.88, 2.12, 0.76], [1.59, 3.12, 6.77], [9.77, 5.78, 5.96], [9.58, 0.46, 0.54]], "Zn": [[5.47, 9.6, 12.46], [2.27, 1.49, 4.72], [2.8, 2.09, 8.91], [7.11, 1.03, 11.84], [11.47, 11.14, 5.7], [6.43, 2.14, 6.02], [1.94, 7.5, 7.15], [10.22, 1.6, 8.39], [0.11, 5.59, 11.95], [7.36, 11.3, 0.24], [10.49, 7.42, 11.68], [2.53, 5.52, 5.6], [12.55, 6.3, 6.19], [1.94, 3.3, 0.53], [9.04, 8.07, 4.17], [0.42, 4.9, 2.04], [0.21, 4.25, 4.64], [2.99, 9.9, 7.06], [9.49, 12.49, 6.58], [6.6, 8.49, 9.26], [8.95, 11.82, 10.65], [8.94, 10.23, 5.43], [9.08, 2.09, 10.68], [0.28, 8.19, 11.12], [2.21, 6.49, 10.56], [0.41, 2.23, 2.95], [10.89, 9.2, 9.77], [10.54, 5.45, 1.0], [0.29, 1.46, 8.6], [9.69, 7.94, 1.58]]}}, "density": {"method": "The volume that VASP's r²SCAN gave after the learned potential's quench.", "known_error": "Against 31 measured amorphous metals it was 3% high on average, and its root-mean-square error in a change was 9%.", "g_per_cm3": 3.06}, "resistivity": {"method": "Calculated by the Kubo–Greenwood formula, in r²SCAN without spin, by our plane-wave PAW DFT code, at 500 eV on a shifted 3×3×3 mesh. The formula's delta function is broadened to a half-width of 0.1 eV at 1/e of its height. The conductivity is averaged over the axes. The structure is VASP's relaxed one, with no thermal motion, so the temperature enters only by the Fermi function. Spin–orbit coupling, localisation beyond the cell, and a real sample's impurities, voids and surfaces are left out.", "known_error": "It narrowly missed our bar on 93 measured amorphous metals with under 40% of Mn, Fe and Co. It was about 10% low on average, and the root-mean-square error of the logarithm was 26% (32% among films), against 53% for one constant. By a split made afterwards, the 71 that are based on transition metals give 21% against 28%, with 83% of clearly different pairs in the right order, where our bar is 85%. All ten that measure over 300 µΩ cm came out at 0.4 to 0.7 of that. Only one of the 93 held nitrogen, and none was a boride or phosphide of an early transition metal.", "cautions": ["Some of these results are doubtful; see the notes after them."], "at_300_k_microohm_cm": 52.6, "at_other_broadenings_microohm_cm": {"0.05 eV": 50.1, "0.2 eV": 50.2, "0.4 eV": 54.2}, "notes_on_the_results": {"cautions": ["Among the 16 checked alloys that were calculated at under 100 µΩ cm, one constant did nearly as well as this method (27% against 24%), and so good a conductor can need a larger cell."]}}, "density_of_states": {"method": "Our sums over the same levels, in r²SCAN without spin, by our plane-wave PAW DFT code, each broadened by exp(−x²/s²) with s = 0.15 eV, and counting both spins.", "known_error": "It wasn't checked against measurements. A measured Sommerfeld coefficient is larger than the bare one, by the electrons' coupling to vibrations and spins.", "at_the_fermi_level_per_ev_and_atom": 0.34}, "run_times": ["r²SCAN ground state and Kubo–Greenwood sums in our DFT code (100 atoms): 172 s on 16 vCPUs (AMD EPYC)."]}